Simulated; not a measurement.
{"formula": "Cs4Mg3F10", "space_group": "Cmce", "property": "electric field gradients and quadrupole couplings", "method": {"name": "r²SCAN", "program": "dft", "known_error": "In our tests on 74 crystals, 83 quadrupole couplings of various elements lay typically 10% from the measured ones, and within 25% four times in five, though small ones can be far off."}, "notes": ["The gradients are for atoms at rest. Vzz is the tensor's principal value of largest size. A coupling is the size of eQVzz/h, for the isotope's tabulated quadrupole moment Q (Stone, IAEA, INDC(NDS)-0833, 2021). A site's number counts its element's sites in the structure's order.", "The remaining notes are on the crystal's structure and ground state.", "The gap of a halide in r²SCAN is typically 25 to 35% too narrow, by our tests."], "structure": {"cell": {"a": 6.127, "b": 14.559, "c": 13.628}, "sites": [["Cs", "8f", 0, 0.0509, 0.3612], ["Cs", "8f", 0, 0.246, 0.1071], ["Mg", "4a", 0, 0, 0], ["Mg", "8f", 0, 0.1166, 0.8427], ["F", "8e", 0.25, 0.3902, 0.25], ["F", "8f", 0, 0.0257, 0.1428], ["F", "8f", 0, 0.2478, 0.8518], ["F", "16g", 0.2101, 0.0962, 0.96]], "relaxed_in": "r²SCAN", "starting_structure": "a measured one from the Crystallography Open Database"}, "values": {"sites": {"Cs1": {"Vzz_1e21_V_per_m2": -4.25, "asymmetry": 0.78, "isotope": "133Cs", "quadrupole_coupling_size_MHz": 0.353, "highest_NQR_line_MHz": 0.071}, "Cs2": {"Vzz_1e21_V_per_m2": 5.39, "asymmetry": 0.01, "isotope": "133Cs", "quadrupole_coupling_size_MHz": 0.447, "highest_NQR_line_MHz": 0.096}, "Mg1": {"Vzz_1e21_V_per_m2": -1.06, "asymmetry": 0.07, "Vzz_axis": "at 47° to its shortest bond (to F)", "isotope": "25Mg", "quadrupole_coupling_size_MHz": 5.11, "highest_NQR_line_MHz": 1.53}, "Mg2": {"Vzz_1e21_V_per_m2": -0.82, "asymmetry": 0.46, "Vzz_axis": "along b (towards a neighbouring F)", "isotope": "25Mg", "quadrupole_coupling_size_MHz": 3.95, "highest_NQR_line_MHz": 1.14}, "F1": {"Vzz_1e21_V_per_m2": 5.03, "asymmetry": 0.15}, "F2": {"Vzz_1e21_V_per_m2": -2.7, "asymmetry": 0.29}, "F3": {"Vzz_1e21_V_per_m2": 1.85, "asymmetry": 0.27}, "F4": {"Vzz_1e21_V_per_m2": -2.57, "asymmetry": 0.41}}}, "ground_state": {"method": "r²SCAN", "program": "dft", "energy_above_hull_meV_per_atom": 0, "magnetic_order": "none"}, "run_times": {"this_property": ["r²SCAN single point with electric field gradients (34 atoms, 80 k-points): 14 s on 16 vCPUs (AMD EPYC)."]}}